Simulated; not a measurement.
{"formula": "BiNbO4", "space_group": "P-1", "property": "Seebeck coefficient against doping and temperature", "of": {"carriers": "electrons"}, "method": {"name": "Boltzmann equation at a constant relaxation time, on HSE06's bands with spin–orbit coupling, as our own script fitted them to its levels and r²SCAN's", "program": "The DFT code and BoltzTraP2 26.3.1"}, "notes": ["BoltzTraP2 interpolated the bands from 279 k-points that symmetry leaves distinct, and misses further points near the edges by about 1 meV.", "Each mass is that of one parabolic band with as many electrons and the same conductivity or Seebeck coefficient.", "The values without an axis are for grains of all orientations side by side. In so low a symmetry the axes are the conductivity's principal ones, which are found anew at each doping and temperature.", "While one sign of carrier conducts, the coefficient depends on how the relaxation time changes with energy, and not on its length. The second set of values has scattering in proportion to the density of states, which in doped crystals missed measurements by more, nearly always falling short, and sometimes had the wrong sign.", "Doping only moves the Fermi level in the static crystal's bands, which is crude at 10²¹ per cm³. Phonon drag and polarons are left out, and whether the crystal can be so doped or so heated isn't calculated.", "The remaining notes are on the crystal's structure and ground state.", "A real form can lie above another if it is made at high pressure or temperature. DFT can also misrank two forms, as r²SCAN puts rutile above anatase, and hcp Co above bcc.", "With spin–orbit coupling a gap in r²SCAN is usually too narrow, so it needn't be nearer the real one than the gap without."], "caution": "Some of these results are doubtful; see the notes after them.", "structure": {"cell": {"a": 5.543, "b": 7.651, "c": 7.973, "alpha": 77.79, "beta": 89.74, "gamma": 92.86}, "sites": [["Bi", "2i", 0.2169, 0.1667, 0.1264], ["Bi", "2i", 0.2651, 0.1219, 0.6282], ["Nb", "2i", 0.255, 0.6747, 0.1779], ["Nb", "2i", 0.2768, 0.6554, 0.6783], ["O", "2i", 0.0386, 0.8442, 0.6472], ["O", "2i", 0.0626, 0.4534, 0.7177], ["O", "2i", 0.0586, 0.894, 0.1765], ["O", "2i", 0.2011, 0.6704, 0.9515], ["O", "2i", 0.3434, 0.6808, 0.4472], ["O", "2i", 0.4209, 0.448, 0.2286], ["O", "2i", 0.4599, 0.1701, 0.8612], ["O", "2i", 0.4943, 0.104, 0.3219]], "relaxed_in": "r²SCAN", "starting_structure": "a measured one from the Crystallography Open Database"}, "values": {"net_doping_per_cm3": [1e+18, 1e+19, 1e+20, 1e+21], "seebeck_coefficient_microvolt_per_K": {"300 K": [-702, -504, -308, -121], "600 K": [-762, -564, -366, -168], "900 K": [-793, -595, -396, -198]}, "seebeck_coefficient_with_scattering_by_density_of_states_microvolt_per_K": {"300 K": [-637, -439, -248, -102], "600 K": [-740, -541, -345, -159], "900 K": [-780, -582, -384, -189]}, "seebeck_coefficient_by_axis_microvolt_per_K": {"best conducting": {"300 K": [-692, -494, -298, -109], "600 K": [-748, -550, -352, -153], "900 K": [-778, -579, -381, -182]}, "second": {"300 K": [-690, -492, -296, -115], "600 K": [-761, -563, -366, -189], "900 K": [-812, -614, -416, -217]}, "third": {"300 K": [-746, -548, -350, -150], "600 K": [-787, -589, -389, -169], "900 K": [-796, -597, -398, -199]}}, "conductivity_over_relaxation_time_1e18_per_ohm_m_s": {"300 K": [0.0094, 0.093, 0.91, 7.7], "600 K": [0.0068, 0.068, 0.67, 6.0], "900 K": [0.0054, 0.054, 0.54, 5.0]}, "conductivity_over_relaxation_time_by_axis_1e18_per_ohm_m_s": {"best conducting": {"300 K": [0.014, 0.14, 1.3, 11], "600 K": [0.009, 0.09, 0.88, 7.6], "900 K": [0.0067, 0.067, 0.66, 5.9]}, "second": {"300 K": [0.0088, 0.087, 0.85, 6.6], "600 K": [0.006, 0.06, 0.59, 5.4], "900 K": [0.005, 0.05, 0.5, 4.8]}, "third": {"300 K": [0.0056, 0.056, 0.57, 5.9], "600 K": [0.0054, 0.054, 0.54, 5.0], "900 K": [0.0046, 0.046, 0.45, 4.2]}}, "fermi_level_above_the_conduction_band_bottom_eV": {"300 K": [-0.15, -0.09, -0.03, 0.05], "600 K": [-0.36, -0.24, -0.12, 0.02], "900 K": [-0.58, -0.4, -0.22, -0.03]}, "conductivity_mass_in_electron_masses": {"300 K": [3.0, 3.0, 3.1, 3.7], "600 K": [4.2, 4.2, 4.2, 4.7], "900 K": [5.2, 5.2, 5.2, 5.7]}, "seebeck_mass_in_electron_masses": {"300 K": [5.0, 5.0, 5.0, 4.6], "600 K": [4.0, 4.0, 4.0, 3.6], "900 K": [3.4, 3.4, 3.4, 3.1]}, "highest_power_factor_over_relaxation_time_1e10_W_per_m_K2_s": {"300 K": 13, "600 K": 17, "900 K": 19}, "doping_at_that_power_factor_per_cm3": {"300 K": 5e+20, "600 K": 8e+20, "900 K": 1e+21}, "seebeck_coefficient_at_that_power_factor_microvolt_per_K": {"300 K": -176, "600 K": -191, "900 K": -198}, "gap_of_these_bands_eV": 3.68}, "ground_state": {"method": "r²SCAN", "program": "dft", "energy_above_hull_meV_per_atom": 8, "magnetic_order": "none"}, "notes_on_the_results": {"notes": ["The bands are r²SCAN's, corrected by a fit to HSE06's own levels at 37 k-points. Near the edges the fit misses a point that is left out of it by about 2 meV, on average.", "The bands have a gap of 3.68 eV, against a gap of 2.94 eV in r²SCAN with spin–orbit coupling.", "Within 0.3 eV of their bottom, the conduction bands have minima at the zone-boundary point k = (0, 0.5, 0) (one valley), at Γ (one valley, 0.03 eV higher), at the zone-boundary point k = (0, 0.5, 0) (one valley, 0.12 eV higher), at the zone-boundary point k = (−0.5, 0.5, 0.5) (one valley, 0.28 eV higher) and further off at other points. Here k is in the reciprocal axes of the conventional cell. Valleys with a barrier of under 15 meV between them count as one.", "The highest power factor is sought among the dopings of 10¹⁷ to 10²¹ per cm³ that give the coefficient the carriers' own sign, and leave the Fermi level within 0.5 eV of the gap. At 900 K it is still rising at one of those limits.", "The remaining notes are on the crystal's structure and ground state.", "The crystal lies 8 meV per atom above another structure of this formula, a measured one (COD 1532718) in space group Pnna.", "Without spin–orbit coupling, a wide gap in r²SCAN of an oxide of Bi is typically within about 10% of the measured edge of absorption."], "on_the_method": {"known_error": "In our only tests with gaps over 1 eV in r²SCAN, on three oxides and TiCoSb, whose gaps reach 2.2 eV, it fell short of all 14 measured coefficients, typically by a third."}}, "run_times": {"this_property": ["r²SCAN+SOC single point with band energies, 7 runs (24 atoms, 30 k-points): from 23 s (bands at 7 k-points) to 78 s (bands at 60 k-points) on 16 vCPUs (AMD EPYC), summing to 5.9 min.", "Gaussian-process model of a hybrid's correction to the bands, 3 runs: 2 s each on 4 vCPUs (Intel Xeon), summing to 6 s.", "HSE06+SOC single point with band energies, 4 runs (24 atoms, 12 k-points, light settings): from 1.8 min to 2.3 min (both of those: bands at 9 k-points) on 32 vCPUs (AMD EPYC), summing to 8.3 min.", "BoltzTraP2, band interpolation and Boltzmann transport (24 atoms, 13 bands, 279 irreducible k-points): 4 s on 4 vCPUs (Intel Xeon).", "BoltzTraP2, band interpolation and search for valleys (24 atoms, 13 bands, 279 irreducible k-points): 2 s on 4 vCPUs (Intel Xeon).", "Together these used 6.0 vCPU-hours."]}}